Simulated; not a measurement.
{"formula": "Ni2CuSb", "space_group": "I4/mmm", "property": "Bader charges", "method": {"name": "r²SCAN, with Bader's analysis of the density", "program": "our DFT code", "known_error": "In our tests on over 100 crystals, our DFT code's and VASP's mean charges of an element differed by 0.01 e in the median, and by about 0.3 e at most, in perchlorates, where our DFT code's match a calculation with all the electrons."}, "notes": ["A Bader charge is not an oxidation state: in a salt it's usually smaller, and in an alloy it also counts how the atoms share the space.", "Our own script averages the atoms' charges, and gives any maximum of the density on a bond between two like atoms of a non-metal or metalloid to those atoms.", "Electrons between the atoms, as in an electride, count as an atom's unless the density has a maximum there.", "The values leave out spin–orbit coupling."], "values": {"mean_charges_e": {"Ni": -0.14, "Cu": 0.1, "Sb": 0.17}, "mean_basin_volumes_Å3": {"Ni": 11.6, "Cu": 11.3, "Sb": 17.4}}, "structure": {"cell": {"a": 4.203, "c": 5.886}, "sites": [["Ni", "4d", 0, 0.5, 0.25], ["Cu", "2a", 0, 0, 0], ["Sb", "2b", 0, 0, 0.5]], "relaxed_in": "r²SCAN", "starting_structure": "a calculated one from the Alexandria database"}, "ground_state": {"method": "r²SCAN", "program": "our DFT code", "energy_above_hull_meV_per_atom": 67, "magnetic_order": "none"}, "notes_on_the_results": {"notes": ["The remaining notes are on the crystal's structure and ground state.", "The crystal's structure is within 0.1 Å of space group Fm-3m."]}, "run_times": {"this_property": ["Our DFT code, r²SCAN single point with Bader charges (4 atoms, 4,000 k-points): 42 s on 4 vCPUs (Intel Xeon)."]}}